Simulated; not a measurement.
{"formula": "C14H19NO3S", "space_group": "P-1", "property": "relaxed structure and formation energy", "method": {"name": "r²SCAN+rVV10", "program": "dft", "known_error": "On molecular and organic crystals with hydrogen in our tests, none with a Hubbard U, it put 14 formation energies 0.1 eV per atom below their measured enthalpies, and made volumes 5% too small, on average. Its competing phases and elements may have used any of our builds. Put on one zero, their energies agreed within 0.13 meV per atom in nine of ten, but about one magnetic run in fifty ended in another state."}, "notes": ["The hull is built from a list of measured and predicted phases of these elements, in the same method. Most of those were relaxed by a learned potential and then loosely by DFT, which in a few left the potential's cell as it was.", "The formation energy leaves out zero-point energy, which matters with so much hydrogen.", "The cohesive energy is relative to free atoms, and not to free molecules.", "An organic compound can lie far above the hull and still keep, since its bonds change only over high barriers.", "The groups are judged by their atoms' distances, and leave out bonds to metals.", "A label such as C1 counts that element's sites, in the structure's order.", "The formation energy is relative to graphite, H₂ molecules, O₂ molecules, N₂ molecules and orthorhombic S₈.", "Our list of phases has no other structure of this formula, so none was compared.", "In a crystal of molecules, the gap in r²SCAN+rVV10 was typically 35 to 45% narrower than by G₀W₀ in our tests."], "structure": {"cell": {"a": 5.25, "b": 10.731, "c": 11.139, "alpha": 94.86, "beta": 90, "gamma": 91.59}, "sites": [["C", "2i", -0.0024, 0.1956, 0.4177], ["C", "2i", 0.0636, 0.9951, 0.7674], ["C", "2i", 0.0732, 0.6936, 0.0428], ["C", "2i", 0.1059, 0.095, 0.8696], ["C", "2i", 0.1158, 0.8179, 0.1179], ["C", "2i", 0.1223, 0.9966, 0.3211], ["C", "2i", 0.152, 0.093, 0.4132], ["C", "2i", 0.1911, 0.7949, 0.6687], ["C", "2i", 0.1877, 0.7765, 0.2406], ["C", "2i", 0.2201, 0.8903, 0.7608], ["C", "2i", 0.2386, 0.4909, 0.3511], ["C", "2i", 0.2851, 0.6122, 0.0849], ["C", "2i", 0.2947, 0.886, 0.3213], ["C", "2i", 0.4371, 0.2124, 0.1542], ["H", "2i", 0.024, 0.269, 0.4898], ["H", "2i", 0.0154, 0.7375, 0.2819], ["H", "2i", 0.0811, 0.7013, 0.9457], ["H", "2i", 0.1129, 0.3466, 0.9348], ["H", "2i", 0.0957, 0.5506, 0.3953], ["H", "2i", 0.1388, 0.0511, 0.953], ["H", "2i", 0.152, 0.434, 0.2755], ["H", "2i", 0.2174, 0.516, 0.0935], ["H", "2i", 0.2812, 0.1496, 0.854], ["H", "2i", 0.2824, 0.8679, 0.0836], ["H", "2i", 0.3125, 0.7148, 0.6633], ["H", "2i", 0.2955, 0.0863, 0.4822], ["H", "2i", 0.3215, 0.4315, 0.4148], ["H", "2i", 0.317, 0.8617, 0.4138], ["H", "2i", 0.3214, 0.1979, 0.0731], ["H", "2i", 0.3146, 0.2137, 0.2335], ["H", "2i", 0.4483, 0.6089, 0.0244], ["H", "2i", 0.455, 0.6991, 0.8452], ["H", "2i", 0.4848, 0.9124, 0.2902], ["O", "2i", 0.3352, 0.4919, 0.768], ["O", "2i", 0.3979, 0.891, 0.8498], ["O", "2i", 0.4196, 0.3333, 0.5979], ["N", "2i", 0.3659, 0.6754, 0.2039], ["S", "2i", 0.4877, 0.5873, 0.2995]], "relaxed_in": "r²SCAN+rVV10", "before_relaxation": {"source": "a measured one from the Crystallography Open Database", "space_group": "P-1", "cell": {"a": 5.341, "b": 10.836, "c": 11.364, "alpha": 94.37, "beta": 91.03, "gamma": 91.36}, "sites": [["C", "2i", 0.0089, 0.1887, 0.4155], ["C", "2i", 0.0566, 0.999, 0.7661], ["C", "2i", 0.0748, 0.6937, 0.0477], ["C", "2i", 0.101, 0.0973, 0.8668], ["C", "2i", 0.1178, 0.8162, 0.1217], ["C", "2i", 0.1285, 0.9919, 0.3212], ["C", "2i", 0.1596, 0.0865, 0.4118], ["C", "2i", 0.1786, 0.8005, 0.6701], ["C", "2i", 0.1914, 0.7741, 0.2424], ["C", "2i", 0.2101, 0.8944, 0.7601], ["C", "2i", 0.2342, 0.4938, 0.3524], ["C", "2i", 0.2861, 0.6127, 0.0893], ["C", "2i", 0.3002, 0.882, 0.3216], ["C", "2i", 0.4458, 0.2068, 0.1552], ["H", "2i", 0.0327, 0.2511, 0.4757], ["H", "2i", 0.044, 0.7389, 0.2792], ["H", "2i", 0.0869, 0.705, 0.9641], ["H", "2i", 0.0882, 0.3427, 0.9375], ["H", "2i", 0.1139, 0.5468, 0.3907], ["H", "2i", 0.1242, 0.0579, 0.9399], ["H", "2i", 0.1551, 0.4463, 0.2866], ["H", "2i", 0.2256, 0.5286, 0.0968], ["H", "2i", 0.2527, 0.1446, 0.853], ["H", "2i", 0.261, 0.8606, 0.0903], ["H", "2i", 0.2805, 0.732, 0.667], ["H", "2i", 0.2825, 0.0805, 0.47], ["H", "2i", 0.2984, 0.4389, 0.4074], ["H", "2i", 0.32, 0.8574, 0.4015], ["H", "2i", 0.3337, 0.1977, 0.088], ["H", "2i", 0.3511, 0.2078, 0.2263], ["H", "2i", 0.4235, 0.611, 0.0346], ["H", "2i", 0.4593, 0.7169, 0.8459], ["H", "2i", 0.4641, 0.9054, 0.2939], ["O", "2i", 0.35, 0.4965, 0.763], ["O", "2i", 0.3874, 0.8946, 0.8487], ["O", "2i", 0.4187, 0.3385, 0.5989], ["N", "2i", 0.3668, 0.6738, 0.207], ["S", "2i", 0.4828, 0.5846, 0.3017]]}}, "values": {"formation_energy_eV_per_atom": -0.216, "energy_above_hull_meV_per_atom": 169, "cohesive_energy_eV_per_atom": 4.66, "band_gap_eV": 4.09, "gap_is_direct": true, "least_direct_gap_eV": 4.09, "density_g_per_cm3": 1.5, "volume_Å3_per_atom": 8.22, "magnetic_order": "none", "covalent_groups_of_non_metals_per_formula_unit": {"C14H19NO3S": 1}, "dimensions_of_bonding": 0, "is_polar": false, "nearest_neighbours_Å": {"C–H": 1.08, "C–O": 1.36, "C–C": 1.38, "O–S": 1.44, "C–N": 1.48}, "neighbours": {"C1, C7 and C8": "1 H at 1.08 Å and 2 C at 1.38 to 1.40 Å (C–C–C 119 to 121°)", "C2 and C6": "3 C at 1.40 to 1.51 Å", "C3, C4 and C13": "2 H at 1.09 to 1.10 Å (106 to 109° apart) and 2 C at 1.51 to 1.53 Å (C–C–C 104 to 111°)", "C5": "1 H at 1.10 Å and 3 C (1 at 1.51 and 2 at 1.52 Å)", "C9": "1 H at 1.10 Å, 1 N at 1.48 Å and 2 C at 1.51 and 1.52 Å", "C10": "1 O at 1.36 Å and 2 C at 1.39 and 1.41 Å", "C11": "3 H at 1.09 Å and 1 S at 1.77 Å", "C12": "2 H at 1.09 Å (108° apart), 1 N at 1.49 Å and 1 C at 1.53 Å (N–C–C 104°)", "C14": "3 H at 1.09 Å and 1 O at 1.42 Å", "H1, H2, H3, H4, H5, H6, H7, H8, H9, H10, H11, H12, H13, H14, H15, H16, H17, H18 and H19": "1 C at 1.08 to 1.10 Å", "O1 and O3": "1 S at 1.44 to 1.45 Å", "O2": "2 C at 1.36 and 1.42 Å (117° apart)", "N": "2 C at 1.48 and 1.49 Å and 1 S at 1.63 Å", "S": "2 O at 1.44 and 1.45 Å (119° apart), 1 N at 1.63 Å and 1 C at 1.77 Å"}, "lowest_mixture_of_other_formulas": [{"formula": "C", "share_of_atoms": 0.309}, {"formula": "CH4", "space_group": "I-43m", "share_of_atoms": 0.296, "formation_energy_eV_per_atom": -0.258, "structure_is_from": "the Materials Project"}, {"formula": "H2O", "space_group": "R-3", "share_of_atoms": 0.237, "formation_energy_eV_per_atom": -1.067, "structure_is_from": "the Materials Project"}, {"formula": "(NH4)2S", "space_group": "Fm-3m", "share_of_atoms": 0.109, "formation_energy_eV_per_atom": -0.377, "structure_is_from": "OQMD"}, {"formula": "(NH4)2S5", "space_group": "P2_1/c", "share_of_atoms": 0.049, "formation_energy_eV_per_atom": -0.3, "structure_is_from": "the Materials Project"}], "energy_above_that_mixture_meV_per_atom": 169}, "measured": ["Measured at an unlisted temperature: a = 5.341 Å, b = 10.836 Å, c = 11.364 Å, α = 94.37°, β = 91.03° and γ = 91.36° (Miao et al., Organic letters, 2010; COD 1503286). The relaxed volume is 4.6% smaller. In the measured cell, the relaxed fractional coordinates put every atom but H within 0.12 Å of its measured place, and every H within 0.26 Å. A measured place of H is often rough, above all where it was found with X-rays, which hardly see H and put it too near the atom that it is bonded to."], "notes_on_the_results": {"notes": ["DFT reaches this structure both by itself and after a learned potential has taken the relaxation's first steps. No distortion of lower symmetry was looked for, except any that an order of spins or orbitals brings, so the crystal may be unstable against one.", "The strongest bonds, judged by their lengths, form separate C₁₄H₁₉O₃NS groups, and the shortest contact between those is H–H at 2.10 Å. Between atoms other than H it is C–O at 3.23 Å.", "No moments survive from a start with parallel spins.", "The band gap is direct, at the zone-boundary point k = (0.5, −0.5, 0.5). Here k is in the reciprocal axes of the conventional cell."]}, "run_times": {"relaxation_and_ground_state": ["The learned potential PET-MAD, first guess at the structure, which DFT may not use (76 atoms): 38 s on 4 vCPUs (Intel Xeon).", "r²SCAN+rVV10 single point, 2 runs (76 atoms, 16 k-points, spin-polarised): 16 to 18 s each on 16 vCPUs (AMD EPYC).", "r²SCAN+rVV10 relaxation, 5 runs (76 atoms): from 13 s (16 k-points, 2 steps) to 2.0 min (16 k-points, 14 steps) on 16 vCPUs (Intel Xeon), summing to 3.9 min.", "r²SCAN+rVV10 single point with band energies, 2 runs (76 atoms, 16 k-points): 17 s (bands at 31 k-points) and 71 s (bands at 96 k-points) on 16 vCPUs.", "Together these used 98 vCPU-minutes."]}}